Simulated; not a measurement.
{"step": "CHNHC* → CHNC* + H*", "face": "CoSi₂(110)", "about": "Part of a network of reactions for the thermal atomic layer deposition of CoSi2 on itself. The slab was cut from the crystal at rev-vdW-DF2's lattice (a = 5.349 Å), and is 7.6 Å thick, with its lowest 60% of atoms held and Co and Si outermost. In rev-vdW-DF2 its surface energy is 16% above that of the lowest face that was tried, (111), at chemical potentials midway between those of the film's equilibria with its two neighbouring solids. In rev-vdW-DF2's tests of this slab with Cl, CO and an adatom, a finer k-mesh than the energies' moved an energy of adsorption by up to 0.03 eV (1.8%), a wider cell (where the site was the same) by 0.02 eV (1.3%), and more held layers by 0.03 eV (1.8%), where the percentages are of those energies' mean size.", "method": "Plane-wave PAW DFT in our DFT code. rev-vdW-DF2 made the structures and vibrations, from starts that learned potentials proposed, and r²SCAN+rVV10, optB88-vdW and RPBE are single points on those structures. optB88-vdW is close kin to rev-vdW-DF2, so their agreement shows little, and RPBE has no dispersion, so it binds large fragments too weakly. A star marks what is adsorbed. Each fragment is alone in its cell on a clean face, where a film that grows is crowded and rough. Energies are electronic, with no zero-point energy unless they say so. The slab is Co30Si60, with its lowest 54 atoms held, in a cell of 1.21 nm² by 22.5 Å, with a dipole correction. Its k-mesh is 2×2 shifted for structures and 3×3 shifted for energies, which are extrapolated from a Gaussian smearing of 0.2 eV. Each energy had a search for lower electronic states. rev-vdW-DF2's also tested for a magnet, and the other methods have spin only where it found one. Wavenumbers are with the slab held still, so by the reduced mass the stretch of a bond to one of its atoms is too low, by up to about half where that atom is much the lighter. Reactants and products are each at their lowest found, and apart, from runs that aren't among those timed here. Atoms count as bonded within 1.22 times the sum of their covalent radii plus 0.1 Å, and hollows of different stacking aren't told apart.", "search": "The learned potential PET-MAD began 18 scans and 40 guesses with the bonds half made, and refined the lowest, which it also tried at 24 other places. Another learned potential climbed from 32 copies of the lowest tops. DFT tried 1 of the lowest paths, and a lower one may exist. Moves between sites and conformers are taken to be faster than the step. One calculator jumped between all these structures, which is the likely cause of any warning on its trajectory's energy.", "known_errors": ["Against 15 barriers of small molecules on Ru, Rh, Ir and NiAl, derived from measurements (three are those of functionals that match molecular beams, one of them RPBE), the mean absolute error was 0.41 eV (46% of the mean size) in rev-vdW-DF2, 0.50 (55%) in r²SCAN+rVV10, 0.35 (39%) in optB88-vdW and 0.16 (18%) in RPBE. On average rev-vdW-DF2 put the 7 from the gas 0.56 eV (77%) too low, the 5 splittings on the surface 0.29 eV (31%) too low and the 3 recombinations 0.28 eV (22%) too high. In rev-vdW-DF2, 29 differences between them of over 0.2 eV (0.87 on average) were 58% off, and 86% had the right sign. So rev-vdW-DF2 missed our pass mark (0.2 eV and 25%, with differences under 50% off and 85% right in sign). RPBE met it. Trends between faces are barely tested. No measured case had a halogen, a precursor or a large ligand, or was on Mo or a silicide.", "A random 162 steps were searched again on PET-MAD alone, about three times as hard and from another seed. In rev-vdW-DF2 its top was over 0.1 eV lower (about 14% of a typical barrier) in 24, and that much higher in 11. Only 10 of the lower ones were converged saddles that lead to the products, and those were at most 0.5 eV lower.", "As a test of the program alone, VASP made r²SCAN+rVV10 single points on the same structures for 1099 steps of smaller fragments without spin. Its barriers differed from our DFT code's by a mean 0.004 eV (0.6% of their mean size), and by at most 0.03."], "outcome": "The top is a saddle that was converged on DFT's forces, with a negative curvature along its mode. DFT relaxations from its two sides gave the structures before and after it. Those could stop at 0.05 eV/Å, so either may be a shelf and no true minimum.", "top_above_the_reactants_eV": {"rev-vdW-DF2": 0.66, "r²SCAN+rVV10": 0.7, "optB88-vdW": 0.69, "RPBE": 0.68, "range": "0.04 eV, 6% of their mean size (0.04 eV without RPBE)"}, "reaction_energy_eV": {"rev-vdW-DF2": 0.31, "r²SCAN+rVV10": 0.14, "optB88-vdW": 0.35, "RPBE": 0.3, "range": "0.21 eV, 76% of their mean size (0.21 eV without RPBE)", "signs": "agree"}, "rates": {"about": "By transition-state theory, at kT/h over the highest in free energy of the top and the two sides, with no tunnelling, diffusion or count of equivalent paths. Where two fragments meet, a constant is per site, and is to be multiplied by both coverages. The adsorbate's atoms vibrate harmonically on a rigid slab, with imaginary modes and those under 50 cm⁻¹ raised to that, which understates the entropy of what is loosely bound.", "°C": [200, 300, 400], "forward": {"rev-vdW-DF2_zero_point_change_to_the_top_eV": -0.21, "rev-vdW-DF2_prefactor_over_the_top_at_300_°C_per_s": "9.5e+12", "log10_rate_constant_per_s": {"rev-vdW-DF2": [8.1, 9.0, 9.7], "r²SCAN+rVV10": [7.7, 8.7, 9.4], "optB88-vdW": [7.8, 8.8, 9.5], "RPBE": [7.9, 8.8, 9.5], "range": [0.4, 0.3, 0.3], "range_without_RPBE": [0.4, 0.3, 0.3]}}, "backward": {"rev-vdW-DF2_zero_point_change_to_the_top_eV": -0.05, "rev-vdW-DF2_prefactor_over_the_top_at_300_°C_per_s": "2.3e+12", "log10_rate_constant_per_s": {"rev-vdW-DF2": [9.1, 9.7, 10.1], "r²SCAN+rVV10": [7.0, 7.9, 8.6], "optB88-vdW": [9.3, 9.8, 10.2], "RPBE": [8.8, 9.5, 9.9], "range": [2.3, 1.9, 1.6], "range_without_RPBE": [2.3, 1.9, 1.6]}}}, "in_rev-vdW-DF2": {"apart": {"CHNHC*": "C to 1 Co and 1 Si; C to 2 Si", "CHNC*": "C to 1 Co and 1 Si (×2)", "H*": "H to 1 Co and 1 Si"}, "along_the_path": {"before": {"eV_against_the_top_on_the_structures_mesh": -0.66, "parting_N2–H3_Å": 1.03, "bonded": "C to 1 Co and 1 Si; C to 2 Si"}, "top": {"eV_against_the_top_on_the_structures_mesh": 0.0, "parting_N2–H3_Å": 1.51, "bonded": "C to 1 Co and 1 Si; H to 1 Co; C to 2 Si"}, "after": {"eV_against_the_top_on_the_structures_mesh": -0.21, "parting_N2–H3_Å": 2.26, "bonded": "C to 1 Co and 1 Si; H to 1 Co and 1 Si; C to 2 Si"}}, "at_the_top": {"bonds_to_the_slab_Å": {"C1–Si(s)": [1.88], "C1–Co(s)": [1.9], "H3–Co(s)": [1.81], "C4–Si(s)": [1.93, 1.94]}, "own_bonds_Å": {"C1–N2": 1.29, "N2–C4": 1.45, "C4–H5": 1.1}, "bader_charge_e": -2.09, "bader_charges_e": {"C1": -0.2, "N2": -1.08, "H3": -0.02, "C4": -0.86, "H5": 0.07}, "work_function_eV": {"clean": 5.09, "with_it": 5.0}, "d_band_centre_of_the_bonded_atoms_when_clean_eV": -1.17, "largest_move_of_a_slab_atom_Å": 0.23, "wavenumbers_cm-1": "1013i 291 327 404 469 483 585 656 794 828 893 963 1119 1456 2999", "structure_Å": "C1 0.00 0.00 1.03; N2 1.16 -0.27 1.52; H3 2.18 0.73 1.04; C4 1.71 -1.60 1.31; H5 1.98 -2.11 2.25; Co(s) -1.29 -0.94 0.01; Si(s) -0.69 1.49 0.11; Co(s) 3.65 0.93 0.00; Si(s) 0.53 -2.40 0.01; Si(s) 3.12 -1.38 -0.01"}}, "run_times": ["a search for a fragment's poses with the learned potential PET-MAD (95 atoms): 608 s on 16 vCPUs (AMD EPYC).", "a search for a step's saddles with the learned potential PET-MAD (95 atoms): 736 s on 16 vCPUs (Intel Xeon).", "rev-vdW-DF2 search for a saddle and its ends in our DFT code, with the learned potential PET-MAD choosing the steps (95 atoms): 758 s on 16 vCPUs (Intel Xeon).", "rev-vdW-DF2 relaxation of a slab in our DFT code (90 atoms): 25 s on 16 vCPUs (AMD EPYC).", "rev-vdW-DF2 single point on a slab in our DFT code, with a search for lower electronic states, 3 runs (90 to 95 atoms): 28 to 1,300 s each on 16 vCPUs (AMD EPYC, Intel Xeon).", "r²SCAN+rVV10 single point on a slab in our DFT code, with a search for lower electronic states, 2 runs (90 to 95 atoms): 234 to 444 s each on 16 vCPUs (Intel Xeon).", "optB88-vdW single point on a slab in our DFT code, with a search for lower electronic states, 2 runs (90 to 95 atoms): 39 to 46 s each on 16 vCPUs (AMD EPYC, Intel Xeon).", "RPBE single point on a slab in our DFT code, with a search for lower electronic states, 2 runs (90 to 95 atoms): 29 to 50 s each on 16 vCPUs (AMD EPYC, Intel Xeon).", "searches for saddles and their ends with a learned potential, and not DFT (95 atoms): 14 s on one shared H100.", "rev-vdW-DF2 force constants of an adsorbate by finite differences in our DFT code (95 atoms): 671 s on 16 vCPUs (Intel Xeon)."]}